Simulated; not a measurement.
{"film": "amorphous Ga–Zn oxide (Ga:Zn = 5:1)", "defect": "one added H", "method": "Plane-wave PAW DFT in VASP 6.6.1, with the potentials In_d, Ga_d_GW, Zn, O and H, at 450 eV, in a periodic amorphous cell of about 72 metal atoms, made self-consistent at the one k-point (¼, ¼, ¼). Each run begins with a rough one in PBEsol, which in a charged cell gives a BRMIX warning, as it starts from neutral atoms. Every run is a single point at a structure that r²SCAN relaxed in our DFT code, in a cell that a learned potential had quenched. A defect's structure is a minimum from a search about one site. It needn't be the lowest there, nor its charge the stable one. The cell has one defect for about 100 O, and a uniform background cancels any charge. Its O are matched to the perfect film's by the least movement, which also names any vacant site, and a distance from the defect is from the nearest of that site and its H. r²SCAN and LAK are meta-GGAs, and HSE06 is a screened hybrid. A quadrupole coupling, as NMR sees it, is C_Q = eQV_zz/h, where V_zz is the largest principal value in size of the electric field gradient at the nucleus, with the atoms at rest and no spin. η is that tensor's asymmetry, from 0 to 1, and near 1 the sign of C_Q means little. Q is 2.85783 for ²H, −25.58 for ¹⁷O, 772 for ¹¹⁵In, 107 for ⁷¹Ga and 122 for ⁶⁷Zn, in mb (Pyykkö, Mol. Phys. 116, 1328, 2018), the last good to 8%. The cores are frozen, so their polarisation is left out. The atoms described are any H, any hydroxyl's O, the nearest metal to any H on metal and, where electrons are trapped, the nearby metal or pair of metals whose spheres gain most s electrons in r²SCAN. Beside an H, those must also match the metals that hold the electrons in our DFT code. If that leaves no O or no metal, the most changed one is added, which is that within 4 Å whose 1s level the defect moves most, up or down. In, Ga and Zn count as bonded to O within 2.65, 2.35 and 2.5 Å, and to H within 2.45, 2.2 and 2.25, and H to O within 1.3. Sites with no such form, which can be most of them, give no value. Two sites that lead to one form count once, and a quantity is over those that have it in all its methods.", "film's_making": "The film is modelled by 8 cubic, periodic and stoichiometric cells of 174 atoms, with no surface and no hydrogen of their own. A learned potential cooled each from a melt, at 10 K/ps from 1,900 to 700 K, at no pressure. r²SCAN relaxed the cells to zero pressure, though a cube keeps a shear stress of about 1 GPa, and aged them: it put a vacancy (neutral, and +2) or a proton at each O, or a hydride beside each metal atom, relaxed, undid that and relaxed again, and kept any form that was over 0.04 eV lower with no O–O or metal–metal bond. A wider search can still find lower ones. A sputtered or ALD film isn't made so, and its structure may differ.", "known_errors": "Against PySCF's r²SCAN with all electrons in 11 small molecules, the gradients at In, Ga and Zn were on average 10 to 12% too small with the usual potentials, and 2 to 4% with semicore ones, which free the next s and p shells. With either they were about 4% too small at O, and 3% too large at H. In four cells of amorphous InGaZnO₄, semicore potentials raised In's by 10%, Ga's by 9% and Zn's by 4%. No value here is corrected for that. In five defects' cells with the usual potentials, a cutoff of 600 eV or four k-points moved an element's in r²SCAN by under 1% on average. No larger cell was tried, and no second code has repeated a film.", "lab_check": "Against seven measured couplings of Zn, Ga and O in crystalline oxides and hydroxides, r²SCAN's median miss was 20%, which misses our bar of 15%, LAK's 20% and HSE06's 18%. r²SCAN's were 20 to 26% too small at three Ga, 43% at the one Zn, and up to 17% too large at three O. With semicore potentials, which we tried afterwards, its median miss was 18%. We found none at In or H, or in a film.", "summary_of": "Quadrupole couplings", "density_g/cm³": 5.2, "cells": 8, "the size of ²H's C_Q at a hydroxyl's H at charge +1, in MHz": {"values": 33, "how_many_of_those_are_of_a_form_that": {"leaves a lasting rearrangement of the film": 8, "lies over another that a wider search found at its site": 4}, "mean": {"r²SCAN": 0.233, "LAK": 0.232, "HSE06": 0.234}, "standard_deviation": {"r²SCAN": 0.049, "LAK": 0.051, "HSE06": 0.05}, "least": {"r²SCAN": 0.111, "LAK": 0.105, "HSE06": 0.11}, "most": {"r²SCAN": 0.294, "LAK": 0.295, "HSE06": 0.295}, "mean_by_the_atom's_neighbours,_or_for_a_hydroxyl's_H_by_its_O's": {"Ga2 (24 values)": {"r²SCAN": 0.23, "LAK": 0.229, "HSE06": 0.231}, "Ga2Zn (3 values)": {"r²SCAN": 0.273, "LAK": 0.273, "HSE06": 0.275}, "GaZn (4 values)": {"r²SCAN": 0.229, "LAK": 0.227, "HSE06": 0.229}}}, "the size of ²H's C_Q at a hydroxyl's H at charge −1 (with two electrons trapped on metals), in MHz": {"values": 36, "how_many_of_those_are_of_a_form_that": {"leaves a lasting rearrangement of the film": 20, "is of a sort that in HSE06 is almost never as stable as charge +1, except in Ga-rich films with no In": 36, "lies over another that a wider search found at its site": 5, "is shallow in r²SCAN, and may ionise in a larger cell": 1, "relaxes to another structure in HSE06": 1}, "mean": {"r²SCAN": 0.247, "LAK": 0.246, "HSE06": 0.248}, "standard_deviation": {"r²SCAN": 0.054, "LAK": 0.056, "HSE06": 0.055}, "least": {"r²SCAN": 0.1, "LAK": 0.095, "HSE06": 0.099}, "most": {"r²SCAN": 0.31, "LAK": 0.31, "HSE06": 0.312}, "mean_by_the_atom's_neighbours,_or_for_a_hydroxyl's_H_by_its_O's": {"Ga2 (20 values)": {"r²SCAN": 0.251, "LAK": 0.25, "HSE06": 0.253}, "Ga2Zn (6 values)": {"r²SCAN": 0.21, "LAK": 0.208, "HSE06": 0.211}, "GaZn (7 values)": {"r²SCAN": 0.276, "LAK": 0.275, "HSE06": 0.277}}}, "the size of ²H's C_Q at an H on metal at charge −1, in MHz": {"values": 32, "how_many_of_those_are_of_a_form_that": {"is of a sort that usually isn't the lowest at this charge": 32, "leaves a lasting rearrangement of the film": 11}, "mean": {"r²SCAN": 0.074, "LAK": 0.077, "HSE06": 0.075}, "standard_deviation": {"r²SCAN": 0.018, "LAK": 0.019, "HSE06": 0.019}, "least": {"r²SCAN": 0.038, "LAK": 0.04, "HSE06": 0.04}, "most": {"r²SCAN": 0.124, "LAK": 0.129, "HSE06": 0.128}, "mean_by_the_atom's_neighbours,_or_for_a_hydroxyl's_H_by_its_O's": {"Ga (9 values)": {"r²SCAN": 0.076, "LAK": 0.079, "HSE06": 0.077}, "Ga2 (9 values)": {"r²SCAN": 0.08, "LAK": 0.084, "HSE06": 0.082}, "GaZn (13 values)": {"r²SCAN": 0.071, "LAK": 0.073, "HSE06": 0.072}}}, "the size of ¹⁷O's C_Q at a hydroxyl's O at charge +1, in MHz": {"values": 33, "how_many_of_those_are_of_a_form_that": {"leaves a lasting rearrangement of the film": 8, "lies over another that a wider search found at its site": 4}, "mean": {"r²SCAN": 6.48, "LAK": 6.43, "HSE06": 6.59}, "standard_deviation": {"r²SCAN": 1.08, "LAK": 1.0, "HSE06": 1.09}, "least": {"r²SCAN": 3.52, "LAK": 3.81, "HSE06": 3.57}, "most": {"r²SCAN": 8.29, "LAK": 8.06, "HSE06": 8.41}, "mean_by_the_atom's_neighbours,_or_for_a_hydroxyl's_H_by_its_O's": {"Ga2 (24 values)": {"r²SCAN": 6.64, "LAK": 6.53, "HSE06": 6.76}, "Ga2Zn (3 values)": {"r²SCAN": 6.54, "LAK": 6.76, "HSE06": 6.55}, "GaZn (4 values)": {"r²SCAN": 6.42, "LAK": 6.37, "HSE06": 6.55}}}, "the size of ¹⁷O's C_Q at a hydroxyl's O at charge −1 (with two electrons trapped on metals), in MHz": {"values": 36, "how_many_of_those_are_of_a_form_that": {"leaves a lasting rearrangement of the film": 20, "is of a sort that in HSE06 is almost never as stable as charge +1, except in Ga-rich films with no In": 36, "lies over another that a wider search found at its site": 5, "is shallow in r²SCAN, and may ionise in a larger cell": 1, "relaxes to another structure in HSE06": 1}, "mean": {"r²SCAN": 6.31, "LAK": 6.39, "HSE06": 6.38}, "standard_deviation": {"r²SCAN": 1.16, "LAK": 1.09, "HSE06": 1.16}, "least": {"r²SCAN": 3.3, "LAK": 3.53, "HSE06": 3.35}, "most": {"r²SCAN": 7.98, "LAK": 7.76, "HSE06": 8.1}, "mean_by_the_atom's_neighbours,_or_for_a_hydroxyl's_H_by_its_O's": {"Ga2 (20 values)": {"r²SCAN": 6.61, "LAK": 6.64, "HSE06": 6.68}, "Ga2Zn (6 values)": {"r²SCAN": 4.83, "LAK": 5.02, "HSE06": 4.89}, "GaZn (7 values)": {"r²SCAN": 7.07, "LAK": 7.12, "HSE06": 7.15}}}, "the size of ¹⁷O's C_Q at the most changed O within 4 Å at charge −1, in MHz": {"values": 32, "how_many_of_those_are_of_a_form_that": {"is of a sort that usually isn't the lowest at this charge": 32, "leaves a lasting rearrangement of the film": 11}, "mean": {"r²SCAN": 4.86, "LAK": 4.58, "HSE06": 5.02}, "standard_deviation": {"r²SCAN": 1.12, "LAK": 1.06, "HSE06": 1.13}, "least": {"r²SCAN": 2.51, "LAK": 2.42, "HSE06": 2.62}, "most": {"r²SCAN": 6.38, "LAK": 6.08, "HSE06": 6.53}, "mean_by_the_atom's_neighbours,_or_for_a_hydroxyl's_H_by_its_O's": {"Ga2Zn (8 values)": {"r²SCAN": 5.21, "LAK": 4.92, "HSE06": 5.37}, "Ga3 (18 values)": {"r²SCAN": 5.15, "LAK": 4.84, "HSE06": 5.32}, "Ga3Zn (4 values)": {"r²SCAN": 3.4, "LAK": 3.25, "HSE06": 3.51}}}, "the size of ⁶⁷Zn's C_Q at a metal with a share of the trapped electrons at charge −1 (with two electrons trapped on metals), in MHz": {"values": 9, "how_many_of_those_are_of_a_form_that": {"is of a sort that in HSE06 is almost never as stable as charge +1, except in Ga-rich films with no In": 9, "is shallow in r²SCAN, and may ionise in a larger cell": 1, "leaves a lasting rearrangement of the film": 7, "lies over another that a wider search found at its site": 1}, "mean": {"r²SCAN": 23.0, "LAK": 23.6, "HSE06": 23.9}, "standard_deviation": {"r²SCAN": 6.0, "LAK": 6.2, "HSE06": 6.3}, "least": {"r²SCAN": 16.6, "LAK": 17.1, "HSE06": 17.3}, "most": {"r²SCAN": 33.8, "LAK": 34.5, "HSE06": 34.6}}, "the size of ⁶⁷Zn's C_Q at the most changed metal within 4 Å at charge +1, in MHz": {"values": 11, "how_many_of_those_are_of_a_form_that": {"leaves a lasting rearrangement of the film": 4}, "mean": {"r²SCAN": 26.6, "LAK": 27.0, "HSE06": 27.1}, "standard_deviation": {"r²SCAN": 12.5, "LAK": 12.7, "HSE06": 12.7}, "least": {"r²SCAN": 12.0, "LAK": 12.3, "HSE06": 12.0}, "most": {"r²SCAN": 45.7, "LAK": 46.7, "HSE06": 46.2}, "mean_by_the_atom's_neighbours,_or_for_a_hydroxyl's_H_by_its_O's": {"3 O (3 values)": {"r²SCAN": 42.2, "LAK": 43.0, "HSE06": 42.7}, "4 O (5 values)": {"r²SCAN": 25.2, "LAK": 25.5, "HSE06": 25.9}, "5 O (3 values)": {"r²SCAN": 13.3, "LAK": 13.6, "HSE06": 13.5}}}, "the size of ⁶⁷Zn's C_Q at the nearest metal to an H on metal at charge −1, in MHz": {"values": 6, "how_many_of_those_are_of_a_form_that": {"leaves a lasting rearrangement of the film": 1, "is of a sort that usually isn't the lowest at this charge": 6}, "mean": {"r²SCAN": 17.8, "LAK": 18.1, "HSE06": 18.0}, "standard_deviation": {"r²SCAN": 5.6, "LAK": 5.8, "HSE06": 5.5}, "least": {"r²SCAN": 9.2, "LAK": 9.1, "HSE06": 9.4}}, "the size of ⁷¹Ga's C_Q at a metal with a share of the trapped electrons at charge −1 (with two electrons trapped on metals), in MHz": {"values": 57, "how_many_of_those_are_of_a_form_that": {"leaves a lasting rearrangement of the film": 31, "is of a sort that in HSE06 is almost never as stable as charge +1, except in Ga-rich films with no In": 57, "lies over another that a wider search found at its site": 9, "is shallow in r²SCAN, and may ionise in a larger cell": 1, "relaxes to another structure in HSE06": 2}, "mean": {"r²SCAN": 27.1, "LAK": 28.4, "HSE06": 28.3}, "standard_deviation": {"r²SCAN": 5.8, "LAK": 5.8, "HSE06": 5.9}, "most": {"r²SCAN": 42.3, "LAK": 42.7, "HSE06": 43.2}, "mean_by_the_atom's_neighbours,_or_for_a_hydroxyl's_H_by_its_O's": {"3 O (49 values)": {"r²SCAN": 27.0, "LAK": 28.3, "HSE06": 28.2}, "4 O (8 values)": {"r²SCAN": 27.7, "LAK": 28.9, "HSE06": 28.8}}}, "the size of ⁷¹Ga's C_Q at the most changed metal within 4 Å at charge +1, in MHz": {"values": 22, "how_many_of_those_are_of_a_form_that": {"leaves a lasting rearrangement of the film": 4, "lies over another that a wider search found at its site": 4}, "mean": {"r²SCAN": 19.9, "LAK": 20.0, "HSE06": 20.6}, "standard_deviation": {"r²SCAN": 6.4, "LAK": 6.5, "HSE06": 6.7}, "least": {"r²SCAN": 10.0, "LAK": 10.2, "HSE06": 10.3}, "most": {"r²SCAN": 32.8, "LAK": 33.1, "HSE06": 33.8}, "mean_by_the_atom's_neighbours,_or_for_a_hydroxyl's_H_by_its_O's": {"4 O (16 values)": {"r²SCAN": 21.2, "LAK": 21.3, "HSE06": 22.0}, "5 O (5 values)": {"r²SCAN": 17.5, "LAK": 17.6, "HSE06": 18.1}}}, "the size of ⁷¹Ga's C_Q at the nearest metal to an H on metal at charge −1, in MHz": {"how_many_of_those_are_of_a_form_that": {"leaves a lasting rearrangement of the film": 10}, "mean": {"r²SCAN": 22.3, "LAK": 22.3, "HSE06": 22.8}, "standard_deviation": {"r²SCAN": 7.4, "LAK": 7.4, "HSE06": 7.6}, "least": {"r²SCAN": 5.2, "LAK": 5.0, "HSE06": 5.2}, "most": {"r²SCAN": 35.5, "LAK": 35.7, "HSE06": 36.5}, "mean_by_the_atom's_neighbours,_or_for_a_hydroxyl's_H_by_its_O's": {"3 O and 1 H (11 values)": {"r²SCAN": 21.6, "LAK": 21.5, "HSE06": 22.1}, "4 O and 1 H (13 values)": {"r²SCAN": 22.7, "LAK": 22.8, "HSE06": 23.3}}}}